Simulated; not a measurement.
{"title": "On bare amorphous HfO₂, one Hf atom takes 3 CH₃COO", "sort": "removal by an acid", "process": "A model of a step in thermal atomic layer etching. Materials and reagents are varied systematically, so this pair needn't be a known or workable etch.", "surface": "bare amorphous HfO₂. The reacting atom is one of the top Hf atoms, chosen for its low coordination. It starts with 5 O as neighbours.", "notation": "Each energy is that of its equation's right side less the left, so it's negative where energy is released. What isn't in square brackets is a gas.", "series": [{"series": "On oxides, a metal atom takes 3 CH₃COO", "what_changes": "the surface", "here": "bare amorphous HfO₂"}, {"series": "On bare amorphous HfO₂, one Hf atom takes 3 of an anionic ligand", "what_changes": "the ligand", "here": "CH₃COO"}, {"series": "On bare amorphous HfO₂, one Hf atom takes one CH₃COO after another", "what_changes": "their number", "here": 3}], "method": {"slab": "The slab was cut from a glass that the learned potential PET-MAD-S 1.6 quenched from the melt, and that r²SCAN+rVV10 relaxed to zero stress. Its lower part is held, and carries three split water molecules. That potential placed the water, and annealed the slab, and r²SCAN+rVV10 then chose among several forms. For this record DFT relaxed all but the 49 held atoms of the slab's 93 (Hf₂₈H₆O₅₉), in a periodic cell of 11.05 by 10.82 Å at 92° (1.19 nm²) that is 30 Å high.", "dft": "Plane-wave PAW DFT in our DFT code, with a cutoff of 570 eV (around which the plane waves fade out), the Γ point alone, Gaussian smearing of 0.02 eV and a dipole correction. Each gas is one molecule in a box, at the same cutoff. Structures were converged on r²SCAN+rVV10's own forces, to 0.03 eV/Å unless a doubt says otherwise, by our optimiser, in which a learned potential only chooses the next point. Each energy is then a single point with a search for lower electronic states, magnetic ones included. The values in HSE06-D3(BJ), rev-vdW-DF2, RPBE and ωB97M-V are such single points on r²SCAN+rVV10's structures, and not those methods' own minima or saddles. RPBE has no dispersion term, so can put a state that dispersion binds, as it does a large adsorbed molecule, far too high.", "search": "Each changed surface was searched with the potential PET-MAD-S 1.6, learned from r²SCAN without spin, with D3(BJ) added, in 432 to 624 relaxations from random starts, short hot dynamics, ligands placed anew, hops of anions and hops of protons. Only forms in which every ligand is whole and bonded to the reacting atom, and no other metal atom has moved by over 1.6 Å, were counted. Those counts include a deeper search, from new starts and with more moves of anions, for the surface with 2 CH₃COO on its Hf atom and 2 H on its O atoms and the surface with 3 CH₃COO on its Hf atom and 3 H on its O atoms. More starts were then made from these states' forms and their relatives' (with other ligands, or more or fewer, on this slab or a like one), and most were first relaxed and ranked with a second learned potential. Such a start led DFT to the given form of [the surface with 3 CH₃COO on its Hf atom and 3 H on its O atoms]. This record's counts and times leave out that ranking, and the starts that weren't kept. Molecules' shapes and spins were searched with the learned potential OrbMol-v2. DFT relaxed the lowest one or few of each, and its own lowest is given. A lower form may exist."}, "known_errors": ["This sort missed our check against whether acetylacetone etches oxide powders continuously, a little or not at all, which tests only an order. Over 9 cases, the energy of an atom's whole removal from one flat face in r²SCAN+rVV10 put 7 of 20 like pairs (35%) in the measured order, where the mark was 75% and chance gives 50%. So these energies alone don't tell which oxides an acid etches. No other acid was tested. Split afterwards, 4 of 6 pairs of one valence were right, but only 3 of the other 14. The likely reason is that these energies lack the entropy of the gas that is used up, and so favour a metal that takes more ligands.", "A search with twice the effort and another seed led DFT to a form of one of the changed surfaces over 0.1 eV lower in 11 of 46 repeated cases (by up to 1.33 eV). Those repeats were made without any deeper search. On halides, slabs with 1.5 to 2.1 times the atoms changed 12 cases' energies by 0.076 eV on average (2.1% of their mean size), and by at most 0.22. VASP, on the same structures and where it found the same total moments, changed 26 cases' energies by 0.035 eV on average (1.3% of their mean size), and by at most 0.18. A finer k-mesh changed 24 cases' energies by 0.007 eV on average (0.2% of their mean size), and by at most 0.08.", "With two or more ligands on the atom, one search alone can miss a far lower form. ", "Molecules and crystals passed our check of the changes between like cases, against measured or tabulated enthalpies, which include the vibrations that these energies lack. r²SCAN+rVV10's mean errors, with their shares of the enthalpies' mean size, were 0.17 eV (5%) for 19 sublimations of halides, 0.10 eV (9%) for 13 gaseous dimers and adducts, 0.31 eV (33%) for 9 gas reactions that each exchange two to four F for Cl (half of it from InF₃ alone) and 0.33 eV (35%) for 4 reactions that form gaseous acetylacetonates. In the first two groups its values mostly lie above the enthalpies. On r²SCAN+rVV10's structures the four shares were 4, 8, 50 and 52% in HSE06-D3(BJ); 11, 10, 39 and 46% in rev-vdW-DF2; 43, 42, 41 and 53% in RPBE; 4, 5, 35 and 24% in ωB97M-V.", "Energies are electronic ones, extrapolated to no smearing, with no zero-point, thermal or entropy terms and no spin–orbit coupling. They hold for this slab and coverage, and the slab's size wasn't varied for this case.", "These are differences between minima. No barrier was calculated, nor any decomposition of the ligands, and each gas is the one written molecule, though some would condense or form larger ones."], "doubts": ["This is one patch of 1.2 nm² of one glass, whose sites differ from each other and from other patches'."], "values": [{"quantity": "energy to take up the last ligand from its acid", "definition": "[the surface with 2 CH₃COO on its Hf atom and 2 H on its O atoms] + CH₃COOH → [the surface with 3 CH₃COO on its Hf atom and 3 H on its O atoms]", "eV": {"r²SCAN+rVV10": -1.44, "HSE06-D3(BJ)": -1.27, "rev-vdW-DF2": -1.09, "ωB97M-V": -1.43}}], "notes": ["In the search for the surface with 2 CH₃COO on its Hf atom and 2 H on its O atoms, the learned potential met a form 0.24 eV below its own lowest, in which a ligand was no longer bonded to the reacting atom, and which DFT didn't calculate. That form was passed over, so the state may be metastable.", "In the search for the surface with 3 CH₃COO on its Hf atom and 3 H on its O atoms, the learned potential met a form 0.44 eV below the given one, in which a ligand was no longer bonded to the reacting atom, and which DFT didn't calculate. That form was passed over, so the state may be metastable.", "With 3 CH₃COO, 1 of the surface's own O has changed site. That state's energy includes this, on which the methods can differ much."], "states": {"about": "All of these are r²SCAN+rVV10's, unless a key names another method. An atom's number is its place in the cell, and a bonded neighbour is any atom within about 1.3 times the sum of the covalent radii. A slab's gap and edges are those of the whole thin slab at its k-points, surface states and underside included, so they aren't the material's own. The dipole is the whole cell's, and is positive where its positive end is on top. Numbers differ from state to state. Positions are those of the reacting atom, its ligands and their bonded neighbours, or of the atoms around a vacancy, with the vacuum along +z.", "each": [{"state": "the starting surface", "formula": "Hf₂₈H₆O₅₉", "bonded_neighbours_Å": {"Hf84": "O68 2.01, O83 2.01, O54 2.02, O81 2.06, O78 2.22"}, "bonds_that_tie_it_to_the_surface_Å": {"Hf84": [2.01, 2.01, 2.02, 2.06, 2.22]}, "bader_charges_e": {"Hf84": 2.67}, "gap_eV": {"r²SCAN+rVV10": 4.29, "HSE06-D3(BJ)": 5.35}, "band_edges_from_the_vacuum_eV": {"r²SCAN+rVV10": {"highest_filled": -7.09, "lowest_empty": -2.8}, "HSE06-D3(BJ)": {"highest_filled": -7.79, "lowest_empty": -2.43}}, "dipole_e_Å": -0.37, "positions_Å": "O54 0.50 6.81 13.90; O68 3.05 8.14 14.26; O78 0.85 4.96 15.83; O81 3.36 5.31 15.56; O83 0.99 8.44 15.93; Hf84 1.97 6.80 15.29"}, {"state": "the surface with 2 CH₃COO on its Hf atom and 2 H on its O atoms", "formula": "Hf₂₈C₄H₁₄O₆₃", "other_starts_relaxed_by_dft_lie_higher_by_eV": [0.17, 0.29, 0.37], "bonded_neighbours_Å": {"Hf84": "O81 1.94, O78 2.08, O68 2.08, O94 2.13, O102 2.29, O83 2.36, O54 2.58", "H101": "O82 0.96", "H109": "O83 0.96"}, "bonds_that_tie_it_to_the_surface_Å": {"Hf84": [1.94, 2.08, 2.08, 2.36, 2.58]}, "ligands'_bonds_to_metal_atoms_Å": ["CH₃COO: O94–Hf84 2.13, O97–Hf71 2.19", "CH₃COO: O102–Hf84 2.29, O105–Hf79 2.12"], "rise_from_its_starting_place_Å": 0.29, "bader_charges_e": {"Hf84": 2.76, "O94": -1.29, "O97": -1.3, "O102": -1.27, "O105": -1.29, "sum over the ligands": -1.47}, "gap_eV": {"r²SCAN+rVV10": 4.39, "HSE06-D3(BJ)": 5.47}, "dipole_e_Å": 0.37}, {"state": "the surface with 3 CH₃COO on its Hf atom and 3 H on its O atoms", "formula": "Hf₂₈C₆H₁₈O₆₅", "other_starts_relaxed_by_dft_lie_higher_by_eV": [0.28, 0.41], "bonded_neighbours_Å": {"Hf84": "O81 1.93, O68 2.07, O78 2.15, O111 2.18, O104 2.25, O54 2.30, O100 2.40", "H94": "O72 0.99", "H95": "O83 0.96", "H96": "O82 0.97"}, "bonds_that_tie_it_to_the_surface_Å": {"Hf84": [1.93, 2.07, 2.15, 2.3]}, "ligands'_bonds_to_metal_atoms_Å": ["CH₃COO: O97–Hf69 2.49, O100–Hf64 2.44, O100–Hf69 2.36, O100–Hf84 2.40", "CH₃COO: O104–Hf84 2.25, O107–Hf71 2.17", "CH₃COO: O111–Hf84 2.18, O114–Hf55 2.24"], "rise_from_its_starting_place_Å": 0.18, "bader_charges_e": {"Hf84": 2.73, "O97": -1.23, "O100": -1.32, "O104": -1.29, "O107": -1.31, "O111": -1.26, "O114": -1.3, "sum over the ligands": -2.26}, "gap_eV": {"r²SCAN+rVV10": 4.41, "HSE06-D3(BJ)": 5.53}, "band_edges_from_the_vacuum_eV": {"r²SCAN+rVV10": {"highest_filled": -5.86, "lowest_empty": -1.45}, "HSE06-D3(BJ)": {"highest_filled": -6.57, "lowest_empty": -1.04}}, "dipole_e_Å": 0.46, "positions_Å": "O54 0.46 6.91 14.03; Hf55 5.02 4.27 15.95; Hf64 2.34 10.16 14.64; O68 2.87 8.18 14.18; Hf69 -0.90 8.52 14.76; Hf71 7.47 6.53 15.26; O72 4.67 2.70 17.41; O78 1.00 4.95 15.69; O81 3.60 5.40 15.03; O82 3.00 10.93 16.66; O83 2.06 2.88 17.17; Hf84 2.24 6.69 15.47; H94 3.70 2.80 17.63; H95 1.57 3.52 17.68; H96 2.31 11.45 17.08; O97 -0.80 8.70 17.25; C98 0.41 8.83 17.25; C99 1.21 9.15 18.47; O100 1.05 8.68 16.08; H101 0.82 8.57 19.30; H102 1.05 10.21 18.70; H103 2.26 8.97 18.31; O104 3.72 7.91 16.65; C105 4.97 7.96 16.79; C106 5.52 8.22 18.16; O107 5.79 7.76 15.85; H108 4.77 8.68 18.81; H109 6.40 8.86 18.11; H110 5.81 7.25 18.57; O111 2.09 6.27 17.60; C112 3.03 5.71 18.25; C113 2.90 5.67 19.75; O114 4.05 5.21 17.74; H115 1.89 5.90 20.07; H116 3.22 4.70 20.12; H117 3.59 6.41 20.16"}, {"state": "CH₃COOH", "formula": "C₂H₄O₂", "bonded_neighbours_Å": {"H1": "O2 0.97"}, "bader_charges_e": {"H1": 0.59, "O5": -1.23}}]}, "run_times": ["r²SCAN+rVV10 relaxation in our DFT code, with the learned potential PET-MAD choosing the steps, 10 runs (93 to 117 atoms): 36 to 219 s each on 16 vCPUs (AMD EPYC, AMD EPYC 9755, Intel Xeon).", "r²SCAN+rVV10 single point in our DFT code, with a search for lower electronic states, 10 runs (93 to 117 atoms): 109 to 833 s each on 16 vCPUs (AMD EPYC, AMD EPYC 9755, Intel Xeon).", "search for low forms with the learned potential PET-MAD and D3(BJ), 7 runs (96 to 117 atoms): 1,674 to 4,308 s each on 16 vCPUs (AMD EPYC, Intel Xeon).", "search for low forms with the learned potential PET-MAD and D3(BJ) (93 atoms): 1,671 s on 32 vCPUs (AMD EPYC).", "rev-vdW-DF2 single point in our DFT code, with a search for lower electronic states, 3 runs (93 to 117 atoms): 45 to 130 s each on 16 vCPUs (AMD EPYC, AMD EPYC 9755).", "RPBE single point in our DFT code, with a search for lower electronic states, 3 runs (93 to 117 atoms): 38 to 95 s each on 16 vCPUs (AMD EPYC, AMD EPYC 9755).", "HSE06-D3(BJ) single point in our DFT code, with a search for lower electronic states (93 atoms): 17 s on one H200.", "ωB97M-V single point in our DFT code, with a search for lower electronic states (93 atoms): 49 s on one H200.", "HSE06-D3(BJ) single point in our DFT code, with a search for lower electronic states (109 atoms): 547 s on 16 vCPUs (AMD EPYC).", "ωB97M-V single point in our DFT code, with a search for lower electronic states (109 atoms): 4,774 s on 16 vCPUs (Intel Xeon).", "HSE06-D3(BJ) single point in our DFT code, with a search for lower electronic states (117 atoms): 22 s on one H100.", "ωB97M-V single point in our DFT code, with a search for lower electronic states (117 atoms): 53 s on one H100.", "search for a molecule's low forms with the learned potential OrbMol-v2 (8 atoms): 14 s on 8 vCPUs (Intel Xeon).", "r²SCAN+rVV10 relaxation of a molecule in our DFT code, with the learned potential OrbMol-v2 choosing the steps (8 atoms): 18 s on 16 vCPUs (AMD EPYC).", "r²SCAN+rVV10 single point of a molecule in our DFT code, with a search for lower electronic states (8 atoms): 40 s on 8 vCPUs (AMD EPYC).", "rev-vdW-DF2 single point of a molecule in our DFT code, with a search for lower electronic states (8 atoms): 25 s on 8 vCPUs (AMD EPYC).", "RPBE single point of a molecule in our DFT code, with a search for lower electronic states (8 atoms): 12 s on 8 vCPUs (AMD EPYC).", "HSE06-D3(BJ) single point of a molecule in our DFT code, with a search for lower electronic states (8 atoms): 28 s on 8 vCPUs (AMD EPYC).", "ωB97M-V single point of a molecule in our DFT code, with a search for lower electronic states (8 atoms): 117 s on 8 vCPUs (AMD EPYC)."]}